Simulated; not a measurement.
{"formula": "Hf10FeSb5", "space_group": "I422", "property": "Mössbauer parameters", "of": {"nucleus": "121Sb"}, "method": {"name": "r²SCAN", "program": "dft", "known_error": "In our tests its isomer shifts missed 16 measured ones by 0.5 mm/s on average, and its quadrupole couplings missed 83 measured ones of various elements, three of them Sb's, by 10% in the median."}, "notes": ["The parameters are for atoms at rest. Velocities are for the γ ray of 37.13 keV. The coupling is eQVzz, for the ground level's tabulated quadrupole moment Q of −543 mb (Stone, IAEA, INDC(NDS)-0833, 2021). A site's number counts its element's sites in the structure's order.", "The hyperfine field rests on the calculated magnetic order, leaves out its orbital and dipolar parts, and isn't given as a value. At Sb in Pd₂MnSb it was 15% too large (Phys. Rev. C 13, OSTI 7362589).", "The isomer shift is against InSb, from the density at the nucleus by a straight line that is fitted to the measured shifts of 16 sites. In our tests that line put InSb itself at +0.47 mm/s, and not at zero. How well it ranks similar crystals hasn't been tested.", "Spin–orbit coupling is left out, which can move the gradients at and beside Hf and Sb. In our tests it moved some heavy elements' by next to nothing, and Bi's in Bi₂Se₃ by over half.", "The gradients are those of the magnetic state, whose order, uneven filling of the orbitals or slight distortion can give a site a gradient or an asymmetry that the structure's symmetry forbids.", "The remaining notes are on the crystal's structure and ground state.", "r²SCAN can give a metal moments that are too large, or that the real one lacks, and can choose the wrong order."], "caution": "The crystal's structure or ground state is in some doubt; see the notes after the results.", "values": {"sites": {"Sb1": {"isomer_shift_mm_per_s": 2.88, "quadrupole_coupling_mm_per_s": -1.14, "Vzz_1e21_V_per_m2": 2.59, "asymmetry": 0.04, "Vzz_axis": "along c (towards a neighbouring Fe)", "contact_hyperfine_field_T": null}, "Sb2": {"isomer_shift_mm_per_s": 2.44, "quadrupole_coupling_mm_per_s": -6.08, "Vzz_1e21_V_per_m2": 13.9, "asymmetry": 0.77, "Vzz_axis": "at 62° to its shortest bond (to Hf)", "contact_hyperfine_field_T": null}}, "mean_isomer_shift_mm_per_s": 2.53}, "structure": {"cell": {"a": 10.973, "c": 5.551}, "sites": [["Hf", "4c", 0, 0.5, 0], ["Hf", "16k", 0.0757, 0.216, 0.7595], ["Fe", "2a", 0, 0, 0], ["Sb", "2b", 0, 0, 0.5], ["Sb", "8j", 0.336, 0.836, 0.25]], "relaxed_in": "r²SCAN", "starting_structure": "a calculated one, made by putting other elements into a structure from the Materials Project or the Crystallography Open Database and relaxing it with the learned potential PET-OMat"}, "ground_state": {"method": "r²SCAN", "program": "dft", "energy_above_hull_meV_per_atom": 0, "magnetic_order": "antiferromagnetic", "kind_of_order_is_decided_in_this_method": false}, "notes_on_the_results": {"notes": ["At Sb1 the calculation gives a contact hyperfine field of size 20.0 T.", "At Sb2 the calculation gives a contact hyperfine field of size 0.0 to 6.5 T.", "By Löwdin's projections, Sb1's valence shell holds 1.38 s and 3.67 p electrons, of which the p orbital along the axis of Vzz holds 1.23 electrons, and the two across it 1.22 each on average; Sb2's valence shell holds 1.41 s and 3.65 p electrons, of which the p orbital along the axis of Vzz holds 1.17 electrons, and the two across it 1.24 each on average. These counts move charge from anions to cations, so they compare only between sites with like neighbours, and to about 0.03 electron. In our tests an imbalance of under 0.2 electron followed the gradient poorly. In a few test crystals an s electron was worth about −19 mm/s of shift, and a p electron +1.", "The remaining notes are on the crystal's structure and ground state.", "The magnetic order is undecided, since the lowest states are too close to rank with confidence."]}, "run_times": {"this_property": ["r²SCAN single point with electric field gradients, 2 runs (32 atoms, spin-polarised): 12 min (80 k-points) and 17 min (180 k-points) on 16 vCPUs (Intel Xeon).", "r²SCAN single point (32 atoms, 160 k-points, spin-polarised): 31 min on 16 vCPUs (Intel Xeon).", "Together these used 16 vCPU-hours."]}}